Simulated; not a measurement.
{"formula": "C10H12F6FeN4O6S2", "space_group": "P-1", "property": "band gap", "method": {"name": "HSE06, without phonons or spin–orbit coupling", "program": "dft", "known_error": "In our tests on 44 magnetic insulators of 3d metals, HSE06 missed the measured gap, mostly an edge of absorption, by 0.7 eV on average, and was usually too wide."}, "notes": ["The least direct gap is taken within one spin.", "Excitations within a partly filled d shell can absorb light far below this gap.", "Coordinates of k are in the reciprocal axes of the conventional cell.", "The remaining notes are on the crystal's structure and ground state.", "r²SCAN+rVV10 can choose the wrong magnetic order, or give one to a crystal that really has none."], "caution": "The crystal's structure or ground state is in some doubt; see the notes after the results.", "structure": {"cell": {"a": 6.412, "b": 8.257, "c": 8.843, "alpha": 87.36, "beta": 86.99, "gamma": 80.93}, "sites": [["Fe", "1a", 0, 0, 0], ["C", "2i", 0.1085, 0.7345, 0.4396], ["C", "2i", 0.1809, 0.3338, 0.9257], ["C", "2i", 0.2191, 0.4853, 0.8515], ["C", "2i", 0.4117, 0.8439, 0.7937], ["C", "2i", 0.4114, 0.2151, 0.3066], ["O", "2i", 0.1446, 0.9274, 0.2031], ["O", "2i", 0.2769, 0.6333, 0.1809], ["O", "2i", 0.467, 0.8065, 0.3256], ["N", "2i", 0.1436, 0.2144, 0.9863], ["N", "2i", 0.2677, 0.8874, 0.8731], ["H", "2i", 0.0715, 0.5485, 0.8064], ["H", "2i", 0.2728, 0.5626, 0.9336], ["H", "2i", 0.2798, 0.1509, 0.2862], ["H", "2i", 0.3378, 0.4592, 0.7596], ["H", "2i", 0.3646, 0.3471, 0.2857], ["H", "2i", 0.4557, 0.1913, 0.4241], ["S", "2i", 0.2701, 0.778, 0.2683], ["F", "2i", 0.0908, 0.2699, 0.5938], ["F", "2i", 0.1085, 0.8468, 0.5434], ["F", "2i", 0.1893, 0.5877, 0.5012]], "relaxed_in": "r²SCAN+rVV10", "starting_structure": "a measured one from the Crystallography Open Database"}, "values": {"band_gap_eV": 3.84, "gap_type": "indirect, but nearly direct", "valence_top_at": "Γ", "conduction_bottom_at": "zone-boundary point k = (0.5, 0, 0)", "least_direct_gap_eV": 3.85, "least_direct_gap_at": "zone-boundary point k = (0.5, 0, 0)"}, "ground_state": {"method": "r²SCAN+rVV10", "program": "dft", "energy_above_hull_meV_per_atom": 330, "band_gap_eV": 1.29, "magnetic_order": "ferromagnetic", "kind_of_order_is_decided_in_this_method": false}, "notes_on_the_results": {"notes": ["Both edges belong to the minority spin.", "The remaining notes are on the crystal's structure and ground state.", "Its volume ends 8% smaller than in the measured structure from which it began. The calculation leaves out thermal and zero-point expansion.", "The magnetic order is undecided, since the lowest states are too close to rank with confidence."]}, "run_times": {"this_property": ["HSE06 single point with band energies (41 atoms, 20 k-points, bands at 6 k-points, spin-polarised): 63 s on 16 vCPUs (AMD EPYC)."]}}